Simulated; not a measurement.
{"formula": "C9H11AlO2S", "space_group": "P-1", "property": "relaxed structure and formation energy", "method": {"name": "r²SCAN+rVV10", "program": "dft", "known_error": "On molecular and organic crystals with hydrogen in our tests, none with a Hubbard U, it put 14 formation energies 0.1 eV per atom below their measured enthalpies, and made volumes 5% too small, on average. Its competing phases and elements may have used any of our builds. Put on one zero, their energies agreed within 0.13 meV per atom in nine of ten, but about one magnetic run in fifty ended in another state."}, "notes": ["The hull is built from a list of measured and predicted phases of these elements, in the same method. Most of those were relaxed by a learned potential and then loosely by DFT, which in a few left the potential's cell as it was.", "The formation energy leaves out zero-point energy, which matters with so much hydrogen.", "The cohesive energy is relative to free atoms, and not to free molecules.", "An organic compound can lie far above the hull and still keep, since its bonds change only over high barriers.", "The groups are judged by their atoms' distances, and leave out bonds to metals.", "A label such as H1 counts that element's sites, in the structure's order.", "The formation energy is relative to fcc Al, H₂ molecules, graphite, O₂ molecules and orthorhombic S₈.", "Our list of phases has no other structure of this formula, so none was compared.", "In a crystal of molecules, the gap in r²SCAN+rVV10 was typically 35 to 45% narrower than by G₀W₀ in our tests."], "values": {"formation_energy_eV_per_atom": -0.298, "energy_above_hull_meV_per_atom": 262, "cohesive_energy_eV_per_atom": 4.78, "band_gap_eV": 3.99, "gap_is_direct": true, "least_direct_gap_eV": 3.99, "density_g_per_cm3": 1.41, "volume_Å3_per_atom": 10.31, "magnetic_order": "none", "covalent_groups_of_non_metals_per_formula_unit": {"CH3": 2, "C7H5O2S": 1}, "dimensions_of_bonding": 0, "is_polar": false, "nearest_neighbours_Å": {"H–C": 1.08, "C–O": 1.26, "C–C": 1.39, "C–S": 1.76, "Al–O": 1.83}, "neighbours": {"Al": "2 O at 1.83 and 1.86 Å and 2 C at 1.94 and 1.96 Å [AlO₂C₂ tetrahedron, angles 102 to 126°]", "H1, H2, H3, H4, H5, H6, H7, H8, H9, H10 and H11": "1 C at 1.08 to 1.10 Å", "C1": "2 O at 1.26 and 1.27 Å (124° apart) and 1 S at 1.76 Å", "C2 and C7": "3 H at 1.09 to 1.10 Å and 1 Al at 1.94 to 1.96 Å", "C3, C5, C6, C8 and C9": "1 H at 1.08 Å and 2 C at 1.39 Å (C–C–C 119 to 120°)", "C4": "2 C at 1.39 Å (121° apart) and 1 S at 1.77 Å", "O1 and O2": "1 C at 1.26 to 1.27 Å and 1 Al at 1.83 to 1.86 Å (C–O–Al 127 to 144°)", "S": "2 C at 1.76 and 1.77 Å (102° apart)"}, "lowest_mixture_of_other_formulas": [{"formula": "CH4", "space_group": "I-43m", "share_of_atoms": 0.521, "formation_energy_eV_per_atom": -0.258, "structure_is_from": "the Materials Project"}, {"formula": "C", "share_of_atoms": 0.271}, {"formula": "AlO(OH)", "space_group": "Pnma", "share_of_atoms": 0.167, "formation_energy_eV_per_atom": -2.55, "structure_is_from": "the Materials Project"}, {"formula": "S", "share_of_atoms": 0.042}], "energy_above_that_mixture_meV_per_atom": 262}, "measured": ["The calculation began from the structure of COD 4340276 (Evans et al., Inorganic chemistry, 2006, doi:10.1021/ic0515610).", "Measured: volume 11.04 Å³/atom (163 K, diffraction)."], "structure": {"cell": {"a": 7.187, "b": 7.716, "c": 9.562, "alpha": 98.09, "beta": 90.55, "gamma": 109.2}, "sites": [["Al", "2i", 0.211, 0.1127, 0.3603], ["H", "2i", 0.005, -0.0153, 0.1212], ["H", "2i", 0.0307, 0.6956, 0.0561], ["H", "2i", 0.0725, 0.2273, 0.1567], ["H", "2i", 0.1222, 0.9113, 0.7551], ["H", "2i", 0.319, 0.8094, 0.9136], ["H", "2i", 0.3937, 0.5679, 0.3574], ["H", "2i", 0.3196, 0.3255, 0.7884], ["H", "2i", 0.3554, 0.2016, 1.009], ["H", "2i", 0.4334, 0.8289, 0.5509], ["H", "2i", 0.4326, 0.6926, 0.6844], ["H", "2i", 0.4743, 0.9326, 0.7288], ["C", "2i", 0.0202, 0.257, 0.5782], ["C", "2i", 0.0239, 0.1012, 0.2059], ["C", "2i", 0.1742, 0.6943, 0.0906], ["C", "2i", 0.1958, 0.6279, 0.2159], ["C", "2i", 0.3362, 0.757, 0.0105], ["C", "2i", 0.3781, 0.6204, 0.2602], ["C", "2i", 0.4943, 0.1721, 0.3481], ["C", "2i", 0.461, 0.3182, 0.8216], ["C", "2i", 0.5185, 0.7504, 0.0542], ["O", "2i", 0.1214, 0.8931, 0.4297], ["O", "2i", 0.1733, 0.2787, 0.5087], ["S", "2i", 0.0159, 0.4586, 0.6874]], "relaxed_in": "r²SCAN+rVV10", "before_relaxation": {"source": "a measured one from the Crystallography Open Database", "space_group": "P-1", "cell": {"a": 7.385, "b": 7.803, "c": 9.774, "alpha": 95.9, "beta": 90.29, "gamma": 108.73}, "sites": [["Al", "2i", 0.2064, 0.1102, 0.3596], ["H", "2i", 0.026, 0.019, 0.137], ["H", "2i", 0.049, 0.703, 0.0624], ["H", "2i", 0.067, 0.209, 0.175], ["H", "2i", 0.076, 0.91, 0.764], ["H", "2i", 0.318, 0.788, 0.935], ["H", "2i", 0.356, 0.579, 0.357], ["H", "2i", 0.375, 0.332, 0.778], ["H", "2i", 0.392, 0.224, 0.987], ["H", "2i", 0.457, 0.837, 0.569], ["H", "2i", 0.462, 0.713, 0.68], ["H", "2i", 0.486, 0.922, 0.719], ["C", "2i", 0.0244, 0.2506, 0.5756], ["C", "2i", 0.0307, 0.1055, 0.2076], ["C", "2i", 0.1649, 0.6946, 0.0934], ["C", "2i", 0.1772, 0.632, 0.2203], ["C", "2i", 0.3262, 0.7484, 0.0168], ["C", "2i", 0.3494, 0.6214, 0.2697], ["C", "2i", 0.4811, 0.1694, 0.3457], ["C", "2i", 0.4902, 0.3247, 0.8087], ["C", "2i", 0.4983, 0.7387, 0.065], ["O", "2i", 0.1183, 0.8919, 0.43], ["O", "2i", 0.1692, 0.2694, 0.503], ["S", "2i", 0.0339, 0.4457, 0.686]]}}, "notes_on_the_results": {"notes": ["DFT reaches this structure both by itself and after a learned potential has taken the relaxation's first steps. No distortion of lower symmetry was looked for, except any that an order of spins or orbitals brings, so the crystal may be unstable against one.", "Its volume ends 7% smaller than in the measured structure from which it began. The calculation leaves out thermal and zero-point expansion.", "The strongest bonds, judged by their lengths, form separate Al₂H₂₂C₁₈O₄S₂ groups, and the shortest contact between those is H–H at 2.26 Å. Between atoms other than H it is C–C at 3.43 Å.", "No moments survive from a start with parallel spins.", "The band gap is direct, at Γ."]}, "run_times": {"relaxation_and_ground_state": ["The learned potential PET-MAD, first guess at the structure, which DFT may not use (48 atoms): 27 s on 4 vCPUs (Intel Xeon).", "r²SCAN+rVV10 single point, 2 runs (48 atoms, 18 k-points, spin-polarised): 10 to 13 s each on 16 vCPUs (AMD EPYC).", "r²SCAN+rVV10 relaxation, 4 runs (48 atoms): from 9 s (24 k-points, 2 steps) to 25 s (18 k-points, 14 steps) on 16 vCPUs (AMD EPYC), summing to 72 s.", "r²SCAN+rVV10 single point with band energies, 2 runs (48 atoms, 24 k-points): 10 s (bands at 7 k-points) and 11 s (bands at 106 k-points) on 16 vCPUs (AMD EPYC).", "Together these used 33 vCPU-minutes."]}}